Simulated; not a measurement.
{"formula": "C2H5CdN3O5S", "space_group": "P-1", "property": "electronic permittivity and Born charges", "method": {"name": "HSE06 perturbation theory, with the ions held, on the structure from r²SCAN+rVV10", "program": "dft", "known_error": "In our tests of HSE06 on 19 crystals without moments, the electronic permittivity was typically 2% from the measured one, and at worst 35% too low, but no tested crystal was molecular or hydrogen-bonded."}, "notes": ["The indices and the reflectance, at normal incidence, hold well below the gap and above the vibrations, and the polarisability is by Clausius and Mossotti's relation. A single permittivity is a mean over directions, and the single index and the reflectance follow from the mean electronic permittivity. The principal indices are listed lowest first, and the birefringence is their spread.", "Tensors have x along a and y in the plane of a and b, and a Born tensor is that of the atom at its site's listed position, with a row for each direction of the field. An element's sites are numbered in the structure's order.", "The structure's stability wasn't tested in HSE06.", "The remaining notes are on the crystal's structure and ground state.", "The gap in r²SCAN+rVV10 is typically 20 to 30% too narrow, by our tests."], "structure": {"cell": {"a": 5.517, "b": 7.774, "c": 9.347, "alpha": 77.82, "beta": 72.68, "gamma": 86.57}, "sites": [["Cd", "1a", 0, 0, 0], ["Cd", "1h", 0.5, 0.5, 0.5], ["C", "2i", 0.0034, 0.5663, 0.7706], ["C", "2i", 0.2958, 0.7301, 0.773], ["O", "2i", 0.2233, 0.2657, 0.5339], ["O", "2i", 0.2565, 0.9476, 0.1593], ["O", "2i", 0.2935, 0.6954, 0.3517], ["O", "2i", 0.3324, 0.137, 0.8034], ["O", "2i", 0.4615, 0.6811, 0.0841], ["N", "2i", 0.0889, 0.3419, 0.1208], ["N", "2i", 0.0951, 0.7629, 0.8824], ["N", "2i", 0.2468, 0.6084, 0.7011], ["H", "2i", 0.0379, 0.2763, 0.5642], ["H", "2i", 0.1065, 0.5262, 0.2558], ["H", "2i", 0.2704, 0.3395, 0.044], ["H", "2i", 0.2574, 0.1924, 0.6247], ["H", "2i", 0.4762, 0.7953, 0.7444], ["S", "2i", 0.4203, 0.7976, 0.1941]], "relaxed_in": "r²SCAN+rVV10", "starting_structure": "a measured one from the Crystallography Open Database"}, "values": {"electronic_permittivity": 2.43, "refractive_index": 1.56, "principal_refractive_indices": [1.487, 1.577, 1.61], "birefringence": 0.123, "reflectance_below_the_gap": 0.048, "electronic_polarisability_Å3_per_formula_unit": 14.4, "electronic_permittivity_tensor": [[2.49, 0.05, -0.12], [0.05, 2.39, 0.14], [-0.12, 0.14, 2.42]], "born_charges_e": [{"site": "Cd1", "mean": 2.55, "tensor": [[2.74, 0.19, -0.02], [-0.1, 2.63, -0.21], [0.04, 0.34, 2.29]]}, {"site": "Cd2", "mean": 2.44, "tensor": [[2.15, -0.2, -0.13], [-0.23, 2.28, 0.17], [0.03, -0.2, 2.89]]}, {"site": "C1", "mean": 0.36, "tensor": [[0.47, -0.14, -0.34], [-0.21, 0.12, 0.12], [-0.4, 0.08, 0.51]]}, {"site": "C2", "mean": 0.41, "tensor": [[0.29, 0.08, -0.07], [0.13, 0.53, 0.34], [0.04, 0.36, 0.41]]}, {"site": "O1", "mean": -1.09, "tensor": [[-1.36, -0.02, -0.07], [-0.11, -0.89, -0.01], [0.05, 0.07, -1.03]]}, {"site": "O2", "mean": -1.52, "tensor": [[-1.81, 0.76, -0.41], [0.67, -1.63, 0.37], [-0.39, 0.32, -1.11]]}, {"site": "O3", "mean": -1.69, "tensor": [[-1.48, 0.05, 0.27], [-0.08, -1.23, 0.6], [0.21, 0.57, -2.37]]}, {"site": "O4", "mean": -1.62, "tensor": [[-2.4, -0.54, 0.03], [-0.5, -1.19, 0.21], [0.08, 0.12, -1.27]]}, {"site": "O5", "mean": -1.49, "tensor": [[-1.24, 0.12, 0.26], [-0.01, -1.57, -0.56], [0.22, -0.66, -1.67]]}, {"site": "N1", "mean": -0.5, "tensor": [[-0.67, 0.17, 0.5], [0.41, -0.12, -0.25], [0.7, -0.11, -0.7]]}, {"site": "N2", "mean": -0.56, "tensor": [[-0.24, 0.13, 0.1], [0.01, -0.83, -0.36], [-0.04, -0.51, -0.6]]}, {"site": "N3", "mean": -0.81, "tensor": [[-0.76, -0.02, 0.24], [-0.05, -0.78, -0.37], [0.21, -0.28, -0.88]]}, {"site": "H1", "mean": 0.6, "tensor": [[1.03, -0.16, -0.22], [0, 0.29, 0.06], [-0.31, 0.1, 0.48]]}, {"site": "H2", "mean": 0.28, "tensor": [[0.34, 0.16, 0.04], [0.19, 0.31, 0], [0.03, 0, 0.18]]}, {"site": "H3", "mean": 0.77, "tensor": [[0.95, -0.26, -0.6], [-0.34, 0.4, 0.25], [-0.71, 0.19, 0.97]]}, {"site": "H4", "mean": 0.56, "tensor": [[0.55, -0.04, 0.36], [-0.08, 0.38, -0.09], [0.34, -0.09, 0.75]]}, {"site": "H5", "mean": 0.18, "tensor": [[0.17, -0.01, 0.02], [-0.01, 0.19, 0], [-0.01, -0.01, 0.18]]}, {"site": "S", "mean": 3.62, "tensor": [[3.71, -0.25, -0.04], [0.16, 3.57, -0.29], [-0.06, -0.23, 3.57]]}]}, "ground_state": {"method": "r²SCAN+rVV10", "program": "dft", "energy_above_hull_meV_per_atom": 146, "magnetic_order": "none"}, "run_times": {"this_property": ["HSE06 single point (34 atoms, 12 k-points): 48 s on 16 vCPUs (Intel Xeon).", "HSE06 DFPT permittivity and Born charges with their ground state (34 atoms, 12 k-points, further k-points of its own for the field's response): 2.6 min on 16 vCPUs (Intel Xeon).", "Together these used 55 vCPU-minutes."]}}